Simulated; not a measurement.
{"formula": "MnFe2Sb2(PO4)6", "space_group": "R-3", "property": "band gap and magnetic moments under pressure", "method": {"name": "r²SCAN+U (U = 1.7 eV on Mn and 2.5 eV on Fe), from cells of slightly less and more volume with the shape and atoms relaxed, at 0 K", "program": "dft", "known_error": "In our tests of r²SCAN on nine mostly stiff crystals without moments, the gap's dE/d ln V was on average 1.0 eV from the measured one and its dE/dP 7 meV per GPa, though a soft crystal's error per GPa can be many times that, and those tests say nothing of a magnet's slopes."}, "notes": ["The slopes leave out spin–orbit coupling, which can change them.", "The remaining notes are on the crystal's structure and ground state.", "In our tests on oxides, the gap in r²SCAN with a U missed measured ones by 0.5 eV on average, and was about as often too wide as too narrow.", "r²SCAN+U can choose the wrong magnetic order, or give one to a crystal that really has none."], "caution": "Some of these results are doubtful; see the notes after them.", "structure": {"cell": {"a": 8.367, "c": 21.799}, "sites": [["Mn", "3a", 0, 0, 0], ["Fe", "6c", 0, 0, 0.1461], ["Sb", "6c", 0, 0, 0.3545], ["P", "18f", 0.0067, 0.2943, 0.7492], ["O", "18f", 0.0016, 0.2002, 0.8084], ["O", "18f", 0.026, 0.191, 0.0804], ["O", "18f", 0.0744, 0.2206, 0.6953], ["O", "18f", 0.0799, 0.2194, 0.405]], "relaxed_in": "r²SCAN+U (U = 1.7 eV on Mn and 2.5 eV on Fe)", "starting_structure": "a calculated one from the Materials Project"}, "values": {"gap_slope_with_pressure_meV_per_GPa": null, "gap_slope_with_log_volume_eV": null, "least_direct_gap_slope_with_log_volume_eV": null, "log_moment_slope_with_log_volume": 0.02, "hydrostatic_bulk_modulus_GPa": 68.7}, "ground_state": {"method": "r²SCAN+U", "program": "dft", "energy_above_hull_meV_per_atom": 0, "band_gap_eV": 2.89, "band_gap_with_spin_orbit_eV": 2.88, "magnetic_order": "ferrimagnetic"}, "notes_on_the_results": {"notes": ["With 2% less and more volume (steps of 0.02 in ln V), and the shape and atoms relaxed, in the same magnetic order, the pressure changes by +1.41 and −1.34 GPa, which is a bulk modulus of 68.7 GPa. Each 1% of volume changes a by 0.48% and c by 0.03%.", "The r²SCAN+U gap changes by +26 meV when squeezed and by −37 meV when stretched. Those make no single slope. The squeezed side alone gives a dE/d ln V of −1.28 eV and the stretched side −1.86, and neither counts as a result.", "The least direct gap changes by +23 meV when squeezed and by −44 meV when stretched. Those make no single slope. The squeezed side alone gives a dE/d ln V of −1.15 eV and the stretched side −2.18, and neither counts as a result.", "The integral of the spin density's size, which is 0.42 μB per atom, changes by −0.05% when squeezed and by +0.05% when stretched, so d ln m/d ln V is 0.02. The net moment doesn't change."]}, "run_times": {"this_property": ["r²SCAN+U relaxation in a fixed cell, 7 runs (35 atoms, 98 k-points, spin-polarised): from 41 s (5 steps) to 63 s (6 steps) on 16 vCPUs (AMD EPYC), summing to 5.8 min.", "r²SCAN+U single point with band energies, 3 runs (35 atoms, 98 k-points, spin-polarised): from 25 s (bands at 17 k-points) to 32 s (bands at 33 k-points) on 16 vCPUs (AMD EPYC), summing to 88 s.", "Together these used 1.9 vCPU-hours."]}}